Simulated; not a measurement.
{"step": "SiCl2CH3* → SiClCH3* + Cl*", "face": "HfSi(210)", "about": "Part of a network of reactions for the thermal atomic layer deposition of HfSi on itself. The slab was cut from the crystal at rev-vdW-DF2's lattice (a = 6.878, b = 3.778, c = 5.234 Å), and is 6.0 Å thick, with its lowest 42% of atoms held and Si outermost. In rev-vdW-DF2 it had the lowest surface energy of 39 endings of 9 low-index faces that aren't polar, each in its smallest cell, at chemical potentials midway between those of the film's equilibria with its two neighbouring solids. In rev-vdW-DF2's tests of this slab with Cl, CO and an adatom, a finer k-mesh than the energies' moved an energy of adsorption by up to 0.004 eV (0.2%), a wider cell (where the site was the same) by 0.009 eV (0.5%), and more held layers by 0.07 eV (4.1%), where the percentages are of those energies' mean size.", "method": "Plane-wave PAW DFT in our DFT code. rev-vdW-DF2 made the structures and vibrations, from starts that learned potentials proposed, and r²SCAN+rVV10, optB88-vdW and RPBE are single points on those structures. optB88-vdW is close kin to rev-vdW-DF2, so their agreement shows little, and RPBE has no dispersion, so it binds large fragments too weakly. A star marks what is adsorbed. Each fragment is alone in its cell on a clean face, where a film that grows is crowded and rough. Energies are electronic, with no zero-point energy unless they say so. The slab is Hf24Si24, with its lowest 20 atoms held, in a cell of 1.07 nm² by 22.5 Å, with a dipole correction. Its k-mesh is 2×2 shifted for structures and 3×3 for energies, which are extrapolated from a Gaussian smearing of 0.2 eV. Each energy had a search for lower electronic states. rev-vdW-DF2's also tested for a magnet, and the other methods have spin only where it found one. Wavenumbers are with the slab held still, so by the reduced mass the stretch of a bond to one of its atoms is too low, by up to about half where that atom is much the lighter. Reactants and products are each at their lowest found, and apart, from runs that aren't among those timed here. Atoms count as bonded within 1.22 times the sum of their covalent radii plus 0.1 Å, and hollows of different stacking aren't told apart.", "search": "The learned potential PET-MAD began 18 scans and 40 guesses with the bonds half made, and refined the lowest, which it also tried at 24 other places. Another learned potential climbed from 32 copies of the lowest tops. DFT tried 3 of the lowest paths, and a lower one may exist. Moves between sites and conformers are taken to be faster than the step. One calculator jumped between all these structures, which is the likely cause of any warning on its trajectory's energy.", "known_errors": ["Against 15 barriers of small molecules on Ru, Rh, Ir and NiAl, derived from measurements (three are those of functionals that match molecular beams, one of them RPBE), the mean absolute error was 0.41 eV (46% of the mean size) in rev-vdW-DF2, 0.50 (55%) in r²SCAN+rVV10, 0.35 (39%) in optB88-vdW and 0.16 (18%) in RPBE. On average rev-vdW-DF2 put the 7 from the gas 0.56 eV (77%) too low, the 5 splittings on the surface 0.29 eV (31%) too low and the 3 recombinations 0.28 eV (22%) too high. In rev-vdW-DF2, 29 differences between them of over 0.2 eV (0.87 on average) were 58% off, and 86% had the right sign. So rev-vdW-DF2 missed our pass mark (0.2 eV and 25%, with differences under 50% off and 85% right in sign). RPBE met it. Trends between faces are barely tested. No measured case had a halogen, a precursor or a large ligand, or was on Mo or a silicide.", "A random 162 steps were searched again on PET-MAD alone, about three times as hard and from another seed. In rev-vdW-DF2 its top was over 0.1 eV lower (about 14% of a typical barrier) in 24, and that much higher in 11. Only 10 of the lower ones were converged saddles that lead to the products, and those were at most 0.5 eV lower.", "As a test of the program alone, VASP made r²SCAN+rVV10 single points on the same structures for 1099 steps of smaller fragments without spin. Its barriers differed from our DFT code's by a mean 0.004 eV (0.6% of their mean size), and by at most 0.03."], "outcome": "The top is a saddle that was converged on DFT's forces, with a negative curvature along its mode. DFT relaxations from its two sides gave the structures before and after it. Those could stop at 0.05 eV/Å, so either may be a shelf and no true minimum.", "top_above_the_reactants_eV": {"rev-vdW-DF2": 0.09, "r²SCAN+rVV10": 0.13, "optB88-vdW": 0.08, "RPBE": 0.08, "range": "0.05 eV, of values near zero (0.05 eV without RPBE)"}, "reaction_energy_eV": {"rev-vdW-DF2": -0.22, "r²SCAN+rVV10": -0.25, "optB88-vdW": -0.23, "RPBE": -0.36, "range": "0.14 eV, 53% of their mean size (0.03 eV without RPBE)", "signs": "agree"}, "rates": {"about": "By transition-state theory, at kT/h over the highest in free energy of the top and the two sides, with no tunnelling, diffusion or count of equivalent paths. Where two fragments meet, a constant is per site, and is to be multiplied by both coverages. The adsorbate's atoms vibrate harmonically on a rigid slab, with imaginary modes and those under 50 cm⁻¹ raised to that, which understates the entropy of what is loosely bound.", "°C": [200, 300, 400], "forward": {"rev-vdW-DF2_zero_point_change_to_the_top_eV": -0.02, "rev-vdW-DF2_prefactor_over_the_top_at_300_°C_per_s": "9.0e+12", "log10_rate_constant_per_s": {"rev-vdW-DF2": [12.1, 12.3, 12.4], "r²SCAN+rVV10": [11.7, 12.0, 12.1], "optB88-vdW": [12.3, 12.4, 12.5], "RPBE": [12.3, 12.4, 12.5], "range": [0.6, 0.4, 0.4], "range_without_RPBE": [0.6, 0.4, 0.4]}}, "backward": {"rev-vdW-DF2_zero_point_change_to_the_top_eV": -0.01, "rev-vdW-DF2_prefactor_over_the_top_at_300_°C_per_s": "3.4e+12", "log10_rate_constant_per_s": {"rev-vdW-DF2": [9.3, 9.9, 10.3], "r²SCAN+rVV10": [8.6, 9.3, 9.8], "optB88-vdW": [9.3, 9.9, 10.3], "RPBE": [8.0, 8.8, 9.4], "range": [1.3, 1.1, 0.9], "range_without_RPBE": [0.7, 0.6, 0.5]}}}, "in_rev-vdW-DF2": {"apart": {"SiCl2CH3*": "Si to 1 Hf; Cl to 1 Hf (×2)", "SiClCH3*": "Si to 2 Hf and 1 Si; Cl to 1 Hf", "Cl*": "Cl to 1 Hf"}, "along_the_path": {"before": {"eV_against_the_top_on_the_structures_mesh": -0.1, "parting_Si5–Cl7_Å": 2.3, "bonded": "Si to 1 Hf; Cl to 1 Hf (×2)"}, "top": {"eV_against_the_top_on_the_structures_mesh": 0.0, "parting_Si5–Cl7_Å": 2.86, "bonded": "Si to 2 Hf; Cl to 1 Hf (×2)"}, "after": {"eV_against_the_top_on_the_structures_mesh": -0.36, "parting_Si5–Cl7_Å": 4.49, "bonded": "Si to 2 Hf and 1 Si; Cl to 1 Hf (×2)"}}, "at_the_top": {"bonds_to_the_slab_Å": {"Si5–Hf(s)": [2.57, 3.33], "Cl6–Hf(s)": [2.63], "Cl7–Hf(s)": [2.49]}, "own_bonds_Å": {"C1–H2": 1.1, "C1–H3": 1.1, "C1–H4": 1.1, "C1–Si5": 1.88, "Si5–Cl6": 2.28}, "bader_charge_e": -0.88, "bader_charges_e": {"C1": -0.72, "H2": 0.03, "H3": 0.04, "H4": 0.03, "Si5": 1.11, "Cl6": -0.72, "Cl7": -0.65}, "work_function_eV": {"clean": 4.4, "with_it": 4.47}, "d_band_centre_of_the_bonded_atoms_when_clean_eV": 1.4, "largest_move_of_a_slab_atom_Å": 0.28, "wavenumbers_cm-1": "103i 47 70 84 106 119 148 162 194 239 258 319 669 710 760 1210 1386 1391 2943 3023 3040", "structure_Å": "C1 0.00 0.00 3.31; H2 0.02 1.09 3.47; H3 -0.57 -0.47 4.12; H4 1.03 -0.38 3.31; Si5 -0.76 -0.36 1.62; Cl6 -2.91 0.11 2.21; Cl7 -1.01 -3.14 2.25; Hf(s) -0.19 -0.43 -0.88; Hf(s) -3.18 0.92 -0.28; Hf(s) -0.82 -3.66 -0.17"}}, "run_times": ["a search for a fragment's poses with the learned potential PET-MAD (55 atoms): 278 s on 16 vCPUs (AMD EPYC).", "a search for a step's saddles with the learned potential PET-MAD (55 atoms): 251 s on 16 vCPUs (AMD EPYC).", "rev-vdW-DF2 search for a saddle and its ends in our DFT code, with the learned potential PET-MAD choosing the steps, 2 runs (55 atoms): 338 to 547 s each on 16 vCPUs (AMD EPYC, Intel Xeon).", "rev-vdW-DF2 relaxation of a slab in our DFT code (48 atoms): 69 s on 16 vCPUs (Intel Xeon).", "rev-vdW-DF2 single point on a slab in our DFT code, with a search for lower electronic states, 3 runs (48 to 55 atoms): 25 to 248 s each on 16 vCPUs (AMD EPYC, Intel Xeon).", "r²SCAN+rVV10 single point on a slab in our DFT code, with a search for lower electronic states, 2 runs (48 to 55 atoms): 90 to 214 s each on 16 vCPUs (AMD EPYC).", "optB88-vdW single point on a slab in our DFT code, with a search for lower electronic states, 2 runs (48 to 55 atoms): 50 to 151 s each on 16 vCPUs (AMD EPYC, Intel Xeon).", "RPBE single point on a slab in our DFT code, with a search for lower electronic states, 2 runs (48 to 55 atoms): 24 to 104 s each on 16 vCPUs (AMD EPYC, Intel Xeon).", "searches for saddles and their ends with a learned potential, and not DFT (55 atoms): 34 s on one shared H100.", "rev-vdW-DF2 force constants of an adsorbate by finite differences in our DFT code, 2 runs (55 atoms): 394 to 514 s each on 16 vCPUs (Intel Xeon)."]}